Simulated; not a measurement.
{"formula": "MgTiCoPt", "space_group": "F-43m", "property": "Bader charges", "method": {"name": "r²SCAN, with Bader's analysis of the density", "program": "our DFT code", "known_error": "In our tests on over 100 crystals, our DFT code's and VASP's mean charges of an element differed by 0.01 e in the median, and by about 0.3 e at most, in perchlorates, where our DFT code's match a calculation with all the electrons."}, "notes": ["A Bader charge is not an oxidation state: in a salt it's usually smaller, and in an alloy it also counts how the atoms share the space.", "Our own script averages the atoms' charges, and gives any maximum of the density on a bond between two like atoms of a non-metal or metalloid to those atoms.", "Electrons between the atoms, as in an electride, count as an atom's unless the density has a maximum there.", "The values leave out spin–orbit coupling.", "The remaining notes are on the crystal's structure and ground state.", "r²SCAN puts the magnetic metals Cr, Fe and Co too low in energy beside many of their compounds, so one that has been made can seem unstable, most of all where that element is among its competing phases.", "r²SCAN can give a metal moments that are too large, or that the real one lacks, and can choose the wrong order."], "values": {"mean_charges_e": {"Mg": 1.6, "Ti": 1.48, "Co": -0.69, "Pt": -2.38}, "mean_basin_volumes_Å3": {"Mg": 5.0, "Ti": 9.8, "Co": 16.6, "Pt": 26.9}}, "structure": {"cell": {"a": 6.153}, "sites": [["Mg", "4a", 0, 0, 0], ["Ti", "4b", 0.5, 0.5, 0.5], ["Co", "4c", 0.25, 0.25, 0.25], ["Pt", "4d", 0.75, 0.75, 0.75]], "relaxed_in": "r²SCAN", "starting_structure": "a calculated one from the Alexandria database"}, "ground_state": {"method": "r²SCAN", "program": "our DFT code", "energy_above_hull_meV_per_atom": 37, "magnetic_order": "antiferromagnetic"}, "run_times": {"this_property": ["Our DFT code, r²SCAN single point with Bader charges (8 atoms, 2,048 k-points, spin-polarised): 66 s on 16 vCPUs (AMD EPYC)."]}}